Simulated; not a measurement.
{"formula": "BaLaGa", "space_group": "P4/nmm", "property": "plasma frequency and Fermi velocity", "method": {"name": "r²SCAN", "program": "The DFT code and BoltzTraP2 26.3.1", "known_error": "In our tests on 28 metals, its plasma frequencies missed the measured ones by 13% in the median and were mostly too high, most of all in the magnets Fe and FeSn, at 1.7 and 2.6 times the measured."}, "notes": ["BoltzTraP2 interpolated the bands from 11492 irreducible k-points. The sums over the Fermi surface are at 300 K, without spin–orbit coupling. The plasma frequency is Drude's, unscreened. All electrons are taken to have one mean free path λ, which isn't calculated. Correlations that make electrons heavier are left out."], "values": {"plasma_frequency_eV": 1.58, "rms_fermi_velocity_1e5_m_per_s": 3.17, "resistivity_times_mean_free_path_1e-16_ohm_m2": 70.0, "lowest_plasma_frequency_eV": 0.81, "highest_plasma_frequency_eV": 1.85, "resistivity_times_mean_free_path_along_best_axis_1e-16_ohm_m2": 53.2, "resistivity_times_mean_free_path_along_worst_axis_1e-16_ohm_m2": 190}, "structure": {"origin_choice": 2, "cell": {"a": 5.235, "c": 8.053}, "sites": [["Ba", "2c", 0.25, 0.25, 0.3743], ["La", "2a", 0.75, 0.25, 0], ["Ga", "2c", 0.25, 0.25, 0.7823]], "relaxed_in": "r²SCAN", "starting_structure": "a calculated one from the Alexandria database"}, "ground_state": {"method": "r²SCAN", "program": "dft", "energy_above_hull_meV_per_atom": 32, "magnetic_order": "none"}, "notes_on_the_results": {"notes": ["The plasma frequency is 1.85 eV in the ab plane and 0.81 along c, with a root mean square of 1.58. On their own k-mesh, these sums have 0.35 states per eV and atom at the Fermi level.", "The resistivity times λ is 53.2 × 10⁻¹⁶ Ω m² in the ab plane and 190 along c, with a harmonic mean of 70.0."]}, "run_times": {"this_property": ["r²SCAN single point with band energies, 2 runs (6 atoms, 192 k-points): 13 s (bands at 105 k-points) and 16 s (bands at 50 k-points) on 4 vCPUs.", "r²SCAN single point with band energies, 15 runs (6 atoms, 192 k-points): from 8 s (bands at 320 k-points) to 42 s (bands at 2,873 k-points) on 16 vCPUs (AMD EPYC), summing to 5.4 min.", "BoltzTraP2, band interpolation and Boltzmann transport, 5 runs (6 atoms, 6 bands): from 2 s (50 irreducible k-points) to 19 s (1,547 irreducible k-points) on 4 vCPUs (AMD EPYC), summing to 34 s.", "BoltzTraP2, band interpolation and Boltzmann transport, 2 runs (6 atoms, 6 bands): 79 s (4,212 irreducible k-points) and 13 min (11,492 irreducible k-points) on 32 vCPUs.", "Together these used 9.2 vCPU-hours."]}}